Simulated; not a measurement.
{"formula": "Co2GaAl", "space_group": "Fm-3m", "property": "Raman spectrum", "method": {"name": "harmonic modes at Γ, from force constants by displacements in r²SCAN", "program": "The DFT code, with our own scripts for the modes and their symmetries", "known_error": "In our tests on 8 metals, half of 23 measured Raman lines were met within 2.1%, but three were 13 to 15% off."}, "notes": ["The lines' areas aren't calculated.", "The magnetic order has less symmetry than the atoms, and the modes are averaged over its domains, so any splitting that it causes is left out.", "Scattering by magnons is left out.", "The k-points can move a metal's low modes far: in our tests a denser mesh raised one by half in one metal, and made a large imaginary one real in another.", "The remaining notes are on the crystal's structure and ground state.", "r²SCAN puts the magnetic metals Cr, Fe and Co too low in energy beside many of their compounds, so one that has been made can seem unstable, most of all where that element is among its competing phases.", "r²SCAN can give a metal moments that are too large, or that the real one lacks, and can choose the wrong order."], "caution": "Some of these results are doubtful; see the notes after them.", "values": {"lines_allowed_by_symmetry": 1, "strongest_line_cm-1": 242, "strongest_line_percent_of_area": null, "strongest_line_efficiency_1e-9_per_cm_per_sr": null, "total_efficiency_1e-9_per_cm_per_sr": null, "lines": [{"frequency_cm-1": 242, "symmetry": "T2g", "kinetic_energy_and_motion": "Co 100%"}], "optical_modes_by_where_symmetry_allows_them": {"Raman": "T2g", "infrared": "2T1u"}}, "structure": {"cell": {"a": 5.69}, "sites": [["Co", "8c", 0.25, 0.25, 0.25], ["Ga", "4a", 0, 0, 0], ["Al", "4b", 0.5, 0.5, 0.5]], "relaxed_in": "r²SCAN", "starting_structure": "a calculated one from the Alexandria database"}, "ground_state": {"method": "r²SCAN", "program": "dft", "energy_above_hull_meV_per_atom": 2, "magnetic_order": "antiferromagnetic"}, "notes_on_the_results": {"notes": ["In r²SCAN the crystal has no gap, so any laser would be in resonance.", "A separate calculation of its harmonic spectrum, by frozen waves, found no imaginary mode at its own wavevectors.", "The remaining notes are on the crystal's structure and ground state.", "In its magnetic order, a distortion strains the crystal by up to 2.2%, which is averaged out in the structure that is given."]}, "run_times": {"this_property": ["r²SCAN finite-difference Γ-point phonons with their ground state (8 atoms, 972 k-points, spin-polarised): 11 min on 16 vCPUs (Intel Xeon)."]}}